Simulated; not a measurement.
{"formula": "Ba8PtAu2", "space_group": "C2/m", "property": "surface energy and work function", "of": {"face": "(2 2 1)", "termination": "Au, with Ba at 0.13 Å beneath it as cut"}, "method": {"name": "r²SCAN on a slab", "program": "dft", "known_error": "In our r²SCAN tests, work functions were 0.2 eV too low on average and up to 0.7 (37 faces of 16 crystals), and five elements' mean surface energies within 21% of measurement; compounds' are untested."}, "notes": ["The surface stress is rough: in our test on one face of a metal, it went from 0.8 to 1.9 N/m with the mesh and the thickness.", "The cut breaks 3.7 Ba–Au (3.39 to 3.55 Å), 1.2 Ba–Pt (3.13 Å) and 0.6 Ba–Ba (3.98 Å) bonds per nm², for the two new faces together.", "The slab is bare and stoichiometric. A learned potential (PET-OMat) chose its cut and starting positions, from which r²SCAN relaxed it, with its middle held. A reconstruction may have been missed, and no other thickness was tried.", "The values leave out spin–orbit coupling."], "caution": "Some of these results are doubtful; see the notes after them.", "values": {"surface_energy_J_per_m2": 0.36, "work_function_eV": 2.34, "tensile_surface_stress_averaged_over_directions_N_per_m": 0.3, "outer_atoms_move_out_from_slab_middle_A": {"Au": -0.29}}, "structure": {"cell": {"a": 13.994, "b": 10.21, "c": 7.926, "beta": 108.41}, "sites": [["Ba", "4i", 0.1355, 0, 0.7549], ["Ba", "4i", 0.4249, 0, 0.2409], ["Ba", "8j", 0.1435, 0.2045, 0.2501], ["Pt", "2a", 0, 0, 0], ["Au", "4i", 0.3111, 0, 0.5445]], "relaxed_in": "r²SCAN", "starting_structure": "a calculated one from the Alexandria database", "slab": {"atoms": 44, "thickness_A": 13.2, "surface_cell": {"a": 8.66, "b": 18.86, "gamma": 84.0}}}, "ground_state": {"method": "r²SCAN", "program": "dft", "energy_above_hull_meV_per_atom": 25, "magnetic_order": "none"}, "notes_on_the_results": {"notes": ["The atoms of so soft a crystal can stay where the learned potential left them, with forces under the limit, so the outer atoms' moves are unsure.", "Another cut of this face, which the learned potential puts about as low or lower, wasn't calculated to the end or failed a check."]}, "run_times": {"this_property": ["The learned potential PET-OMat, first guess at the structure, which DFT may not use (11 atoms): 12 s on 4 vCPUs (Intel Xeon).", "The learned potential PET-OMat, screening and relaxations of candidate slabs, 4 runs (at most 112 atoms): from 52 s (1 face) to 6.8 min (14 faces) on 16 vCPUs (AMD EPYC), summing to 11 min.", "r²SCAN relaxation in a fixed cell, 4 runs (cell with vacuum): from 40 s (22 atoms, 25 k-points, 4 steps) to 7.2 min (44 atoms, 10 k-points, 8 steps) on 16 vCPUs, summing to 12 min.", "r²SCAN single point, 7 runs: from 34 s (11 atoms, 420 k-points) to 2.6 min (44 atoms, 21 k-points, cell with vacuum) on 16 vCPUs, summing to 8.6 min.", "Together these used 8.2 vCPU-hours.", "These runs were for 4 cuts of its faces together."]}}